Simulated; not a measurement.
{"material": "Boron phosphide on WS₂, antiparallel", "series": ["One layer on WS₂, antiparallel, on a common lattice: the upper layer changes", "Boron phosphide on one layer, antiparallel, on a common lattice: the lower layer changes"], "method": "Plane-wave PAW DFT in VASP, with static nuclei and a dipole correction, for a free-standing stack. It's relaxed in r²SCAN+rVV10 at 380 eV and 12×12 k-points, and again in each of rev-vdW-DF2, optB86b-vdW and LDA, on that method's own lattice. The layers are strained to one lattice, at which their tensions cancel, so there is no moiré. HSE06-D3(BJ) gives single points on the r²SCAN+rVV10 structures, at 350 eV and 9×9 k-points. The RPA is a single point on PBEsol's orbitals at the r²SCAN+rVV10 structures, at 350 eV and 6×6 k-points in a cell 18 Å high, extrapolated from a response of up to 150 eV, without its long-wave term. Levels are generalised Kohn–Sham ones, on the mesh and the lines of symmetry, or for HSE06 on its mesh and at the main method's edges and valleys. Spin–orbit coupling is left out unless it's named, and starts with spin were tried in r²SCAN+rVV10. Each layer's type of structure is assumed, and it may never have been made in that form. The whole upper layer is shifted along the cell's long diagonal, and at each shift only its mean place in the plane is held. Each stacking keeps its symmetry, which in the hollows is threefold. Barriers and stresses are read from a Fourier series through those energies and slopes. Real bilayers switch by moving their walls, so the barrier gives no coercive field. The FFT grids are set by hand, so that compared runs share them, and VASP warns wherever one is under its accurate size.", "definitions": "In the eclipsed stacking the facing anions lie over each other, and the hollow ones are a third and two thirds of the cell's long diagonal from it. A stacking's letters are its planes' sites from the bottom, with capitals for the anions and a space between layers. Two layers are parallel if the sites run the same way from the first plane of each to its second. The binding energy is against the layers alone on the same lattice, per area of one interface, and a spacing is between the facing planes of atoms. The potential's step is the electrostatic potential in the vacuum above less that below, and so is positive where the dipole points up. An electron's vacuum level is that much higher below than above. The polarisation is the dipole per area, which is ε₀ times the step. The moved electrons are those that cross the middle of a gap as the layers are put together.", "known_errors": ["Against measurements, r²SCAN+rVV10's mean absolute error, as a share of their mean, is 16% for the steps of BN's and four dichalcogenides' parallel stacks of 2 to 6 layers (chiefly Wang et al., arXiv:2108.07659, and Cao et al., arXiv:2407.20303; 14 values, mostly too low; 18% in changes between like cases, with 13 of 16 the right way; mark met); 2.8% for a BN bilayer's steps up to 1.7 GPa (arXiv:2609.30491; 5 values, mostly too high; 13% in changes between like cases, with 10 of 10 the right way; mark met); 6% for the splittings at K between the layers of WSe₂ (2 values; 36% in changes between like cases, with 1 of 1 the right way; mark met); 7% for bilayers' shear modes (10 values, mostly too low; 29% in changes between like cases, with 4 of 4 the right way; mark met); 6% for their breathing modes (7 values, mostly too low; 48% in changes between like cases, with 5 of 5 the right way; mark met); 51% for a shear wall's width in WS₂ (Weston et al., arXiv:1911.12664, who don't define it; 1 value, too high; mark missed); 0.3% for hexagonal layers' lattice constants, against their bulk crystals' (11 values, mostly too high; 2.2% in changes between like cases, with 53 of 53 the right way; mark met); 1.6% for the distances between layers' middles, against their bulk crystals' (13 values, mostly too high; 3.4% in changes between like cases, with 67 of 67 the right way; mark met). The marks are our own, and were set beforehand.", "Barriers and binding energies weren't checked against measurements. In an early sample of these bilayers, the bridge's energy differs from the RPA's by 6% (40 cases, and 30% at worst) in r²SCAN+rVV10, and by 77% (40 cases, mostly above, and 124% at worst) in HSE06-D3(BJ). Neither the RPA nor HSE06-D3(BJ) has its own spacings, on which that energy depends steeply.", "The LDA has no long-range dispersion. Its binding energies in an early sample of bilayers differ from r²SCAN+rVV10's by 34% (144 cases, mostly below, and 50% at worst).", "In an early sample, Quantum ESPRESSO differs from VASP by 7% (47 cases, mostly below, and at worst −9.9 against +1.9 mV) in the step, and 11% (56 cases, mostly below, and 18% at worst) in the bridge's energy. Each such percentage is the sum of the differences' sizes over the sum of the values'. A later case can differ by more than the sample's worst.", "A Janus layer's own step differs between the codes through Quantum ESPRESSO's potentials, which were made for PBE. In one MoSSe layer its step is 11% under VASP's with PseudoDojo's and 5% over with SG15's, while harder potentials move VASP's by under 2%.", "Band edges and gaps weren't checked against measurements. These methods' gaps, HSE06's included, are usually under a free layer's quasiparticle gap."], "layers_from_the_bottom": [{"layer": "WS₂", "structure": "trigonal prismatic (H)", "r²SCAN+rVV10": {"own_lattice_constant_A": 3.173, "strain_percent": 0.4, "size_of_its_own_step_V": 0.0}}, {"layer": "boron phosphide", "structure": "a flat honeycomb", "r²SCAN+rVV10": {"own_lattice_constant_A": 3.199, "strain_percent": -0.4, "size_of_its_own_step_V": 0.0}}], "symmetry": "The two hollow stackings aren't related by symmetry, so they can differ in energy, and their dipoles needn't be opposite.", "lattice_constant_A": {"r²SCAN+rVV10": 3.186, "rev-vdW-DF2": 3.19, "optB86b-vdW": 3.19, "LDA": 3.156}, "binding_energy_in_the_lower_hollow_meV_per_A2": {"r²SCAN+rVV10": 19.94, "LDA": 13.19}, "stackings": {"first hollow": {"sites": "AbA Ba", "spacing_A": {"r²SCAN+rVV10": 3.558, "rev-vdW-DF2": 3.47, "optB86b-vdW": 3.474, "LDA": 3.401}, "potential's_step_mV": {"r²SCAN+rVV10": 68.3, "rev-vdW-DF2": 103.4, "optB86b-vdW": 93.5, "LDA": 101.7, "HSE06-D3(BJ)": 58.0}, "upward_force_left_on_the_upper_layer_eV_per_A_per_cell": {"HSE06-D3(BJ)": -0.088}, "electrons_moved_up_1e12_per_cm2": {"r²SCAN+rVV10": [-3.85]}, "shear_mode_of_rigid_layers_per_cm": {"r²SCAN+rVV10": 10.9, "rev-vdW-DF2": 11.1, "optB86b-vdW": 11.0, "LDA": 11.6}, "breathing_mode_of_rigid_layers_per_cm": {"r²SCAN+rVV10": 50.7, "rev-vdW-DF2": 52.8, "optB86b-vdW": 52.6, "LDA": 50.0}, "gap_eV": {"r²SCAN+rVV10": 1.117, "rev-vdW-DF2": 0.94, "rev-vdW-DF2 with spin–orbit coupling": 0.936, "optB86b-vdW": 0.946, "LDA": 0.824, "HSE06": 1.351}, "valence_and_conduction_edges_against_the_vacuum_above_eV": {"r²SCAN+rVV10": [-5.314, -4.197], "rev-vdW-DF2": [-5.3, -4.359], "rev-vdW-DF2 with spin–orbit coupling": [-5.299, -4.363], "optB86b-vdW": [-5.275, -4.329], "LDA": [-5.303, -4.479], "HSE06": [-5.439, -4.088]}, "their_places": {"r²SCAN+rVV10": ["K, with 1% and 99% on the layers from the bottom", "K, with 5% and 95% on the layers from the bottom"], "rev-vdW-DF2 with spin–orbit coupling": ["K, with 1% and 99% on the layers from the bottom", "K, with 8% and 92% on the layers from the bottom"], "HSE06": ["K, with 1% and 99% on the layers from the bottom", "K, with 4% and 96% on the layers from the bottom"]}}, "second hollow": {"sites": "AbA Cb", "energy_over_the_first_hollow_meV_per_cell": {"r²SCAN+rVV10": -24.63, "rev-vdW-DF2": -27.86, "optB86b-vdW": -27.61, "LDA": -29.4, "HSE06-D3(BJ)": -36.03, "RPA@PBEsol": -22.66}, "spacing_A": {"r²SCAN+rVV10": 3.386, "rev-vdW-DF2": 3.283, "optB86b-vdW": 3.289, "LDA": 3.194}, "potential's_step_mV": {"r²SCAN+rVV10": 189.4, "rev-vdW-DF2": 238.4, "optB86b-vdW": 227.3, "LDA": 248.0, "HSE06-D3(BJ)": 178.0}, "upward_force_left_on_the_upper_layer_eV_per_A_per_cell": {"HSE06-D3(BJ)": -0.096}, "electrons_moved_up_1e12_per_cm2": {"r²SCAN+rVV10": [-7.88]}, "shear_mode_of_rigid_layers_per_cm": {"r²SCAN+rVV10": 27.5, "rev-vdW-DF2": 29.5, "optB86b-vdW": 29.3, "LDA": 30.9}, "breathing_mode_of_rigid_layers_per_cm": {"r²SCAN+rVV10": 54.4, "rev-vdW-DF2": 57.3, "optB86b-vdW": 56.9, "LDA": 56.7}, "gap_eV": {"r²SCAN+rVV10": 1.056, "rev-vdW-DF2": 0.883, "rev-vdW-DF2 with spin–orbit coupling": 0.835, "optB86b-vdW": 0.888, "LDA": 0.756, "HSE06": 1.289}, "valence_and_conduction_edges_against_the_vacuum_above_eV": {"r²SCAN+rVV10": [-5.308, -4.252], "rev-vdW-DF2": [-5.295, -4.412], "rev-vdW-DF2 with spin–orbit coupling": [-5.247, -4.412], "optB86b-vdW": [-5.267, -4.379], "LDA": [-5.3, -4.543], "HSE06": [-5.422, -4.133]}, "their_places": {"r²SCAN+rVV10": ["K, with 16% and 84% on the layers from the bottom", "K, with 2% and 98% on the layers from the bottom"], "rev-vdW-DF2 with spin–orbit coupling": ["K, with 42% and 57% on the layers from the bottom", "K, with 2% and 98% on the layers from the bottom"], "HSE06": ["K, with 15% and 85% on the layers from the bottom", "K, with 1% and 99% on the layers from the bottom"]}}, "bridge": {"sites": "midway between the hollows", "energy_over_the_first_hollow_meV_per_cell": {"r²SCAN+rVV10": -4.83, "LDA": -5.26, "HSE06-D3(BJ)": -6.43, "RPA@PBEsol": -3.78}, "spacing_A": {"r²SCAN+rVV10": 3.525, "LDA": 3.362}, "potential's_step_mV": {"r²SCAN+rVV10": 115.9, "LDA": 160.1, "HSE06-D3(BJ)": 103.7}, "upward_force_left_on_the_upper_layer_eV_per_A_per_cell": {"HSE06-D3(BJ)": -0.088}}, "eclipsed": {"sites": "AbA Ac", "energy_over_the_first_hollow_meV_per_cell": {"r²SCAN+rVV10": 25.48, "rev-vdW-DF2": 25.33, "optB86b-vdW": 24.99, "LDA": 22.83, "HSE06-D3(BJ)": 38.7}, "spacing_A": {"r²SCAN+rVV10": 3.775, "rev-vdW-DF2": 3.675, "optB86b-vdW": 3.679, "LDA": 3.643}, "potential's_step_mV": {"r²SCAN+rVV10": 71.6, "rev-vdW-DF2": 109.9, "optB86b-vdW": 100.4, "LDA": 97.1, "HSE06-D3(BJ)": 55.2}, "upward_force_left_on_the_upper_layer_eV_per_A_per_cell": {"HSE06-D3(BJ)": -0.078}}}, "sliding_between_the_hollows": {"change_in_the_step_from_the_first_to_the_second_mV": {"r²SCAN+rVV10": 121.2, "rev-vdW-DF2": 135.0, "optB86b-vdW": 133.9, "LDA": 146.3, "HSE06-D3(BJ)": 119.9}, "half_the_change_in_polarisation_pC_per_m": {"r²SCAN+rVV10": 0.536, "rev-vdW-DF2": 0.598, "optB86b-vdW": 0.593, "LDA": 0.648, "HSE06-D3(BJ)": 0.531}, "methods_agree_on_that_change's_sign": "yes", "methods_agree_on_the_lower_hollow": "yes", "barrier_from_the_lower_hollow_meV_per_cell": {"r²SCAN+rVV10": 24.9, "LDA": 29.75}, "barrier_from_the_lower_hollow_meV_per_A2": {"r²SCAN+rVV10": 2.833, "LDA": 3.448}, "barrier_from_the_higher_hollow_meV_per_cell": {"r²SCAN+rVV10": 0.28, "LDA": 0.35}, "largest_shear_stress_out_of_the_lower_hollow_MPa": {"r²SCAN+rVV10": 519.0, "rev-vdW-DF2": 591.0, "optB86b-vdW": 585.0, "LDA": 654.0}}, "r²SCAN+rVV10_along_the_long_diagonal": {"shift_from_the_eclipsed_stacking_A": [0.0, 0.92, 1.839, 2.299, 2.759, 3.219, 3.679, 4.599], "energy_meV_per_cell": [25.48, 11.69, 0.0, 0.08, -4.83, -16.55, -24.63, 5.83], "spacing_A": [3.775, 3.658, 3.558, 3.56, 3.525, 3.439, 3.386, 3.607], "potential's_step_mV": [71.6, 82.9, 68.3, 80.9, 115.9, 163.2, 189.4, 111.2]}, "second_code": {"method": "rev-vdW-DF2 in Quantum ESPRESSO, with PseudoDojo's norm-conserving potentials at 90 Ry, on VASP's structures", "bridge's_energy_over_the_first_hollow_meV_per_cell": {"VASP": -5.28, "Quantum ESPRESSO": -5.3}, "first_hollow's_step_mV": {"VASP": 103.4, "Quantum ESPRESSO": 99.6}}, "r²SCAN+rVV10_structure_in_the_second_hollow": {"cell_A": [[2.7591, -1.593, 0.0], [2.7591, 1.593, 0.0], [0.0, 0.0, 21.0]], "fractional_positions": {"S": "0.0000 0.0000 0.3460; 0.0000 0.0000 0.4946", "W": "0.3333 0.3333 0.4203", "P": "0.6667 0.6667 0.6557", "B": "0.3333 0.3333 0.6561"}}, "run_times": ["rev-vdW-DF2 single point in Quantum ESPRESSO, 3 runs (5 atoms): 80 to 101 s each on 16 vCPUs (AMD EPYC, Intel Xeon)."]}